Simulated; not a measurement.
{"formula": "GaN", "crystal": "GaN", "space_group": "P6_3mc", "property": "how much a point defect lowers the lattice thermal conductivity", "of": {"defect": "Se on N's site", "site": "2b (0.3333, 0.6667, 0.3768)", "charge": 1, "unpaired_electrons": 0, "guest's_distance_from_that_site_in_r²SCAN_Å": 0.04, "masses_amu": {"Se": 79.0, "N": 14.0}, "1e20_per_cm3_as_percent_of_the_atoms": 0.11}, "series": ["Defects on N's site in GaN, at a charge of +1, as scatterers of heat", "Se on N's site in GaN, at each charge, as a scatterer of heat", "Se on N's site in different crystals, at a charge of +1, as a scatterer of heat"], "method": {"programs": "VASP 6.6.1 for the forces, phono3py 4.13 for three-phonon scattering and the Boltzmann equation, FourPhonon 1.3 for four-phonon scattering, and our own scripts for the sum over the three lowest branches, isotope scattering (by Tamura's formula), relaxations, force constants and T-matrix", "steps": ["The defect's spin and starting structure were taken from a separate search of ours in VASP, among several structures. By that search's energies in r²SCAN, set against HSE06's band edges, this is its stable charge for Fermi levels from 0 to 3.19 eV above the valence-band top, in a gap of 3.21 eV.", "It was relaxed in r²SCAN in supercells of 72 and 192 sites, and from r²SCAN's structure in HSE06 and in PBEsol in 72, each at that method's own lattice constants, in a uniform background charge. Since one k-point can distort a defect in the small supercell, r²SCAN relaxed it there with 3 symmetric ones, and the force that one alone then leaves was taken out of the other two methods' relaxations. Its distances and stretching constants are given for the large supercell in r²SCAN, and for the small one in the other two.", "In each of those, force constants were calculated for the guest and its first neighbours, and for any far-moved or spin-bearing atoms and their neighbours, by moves of ±0.02 Å, with symmetry used for equivalent atoms. In r²SCAN's small supercell that was done for the nearest 18 atoms, out to about the second neighbours, and every method takes the outer ones' part from there. HSE06 and PBEsol take the change from the small supercell to the large one from r²SCAN. Further out, to about 9 Å, the change in the force constants comes from the defect's strain and the pure crystal's third-order constants.", "Each phonon's rate of scattering is the T-matrix's, which holds to all orders for one defect in an endless crystal (after Mingo and others, 2010). It's averaged over the defect's orientations, multiplied by the concentration, and added to the phonon's other rates. A rate that is given for a frequency is a weighted mean over the phonons within about 12% of it, each scaled to it as the fourth power (or within about 20% and as the square, for the pure crystal's). So near a sharp resonance it can be far from the rate at that very frequency. Mass and bonds interfere, so their separate parts don't add up to the whole. A resonance here is a frequency at which one scattering channel's phase shift rises through an odd multiple of π/2, where that channel scatters as strongly as it can. It may be sharp or very broad, and is counted only if the shift goes on by at least 0.1π before it falls back. The shifts are found with the crystal's spectrum smoothed over about 0.2% of its highest frequency, so a resonance that needs a sharper feature of that spectrum, such as a flat band's edge, isn't counted. In 200 tests on coarser grids of frequencies and wavevectors, 96% gave the same result within 3%. In the others the lowest resonance moved by up to 60%, or was found on only one grid.", "The pure crystal was relaxed in each method, at 0 K and with no thermal expansion. HSE06's was relaxed in r²SCAN with the hybrid's change in the forces and stress added, as found in a supercell of 72 atoms.", "Its harmonic force constants come from moving each atom by ±0.02 Å, in r²SCAN in a supercell of 192 atoms. HSE06's and PBEsol's are those, plus the method's own difference from r²SCAN in 72 atoms. Each supercell has one k-point, away from Γ, and a cutoff of 420 eV. The dipoles' long-range part has VASP's Born charges in PBEsol, and the electronic permittivity in r²SCAN from our DFT code. It's multiplied by 1.05 in HSE06 and 0.91 in PBEsol, as fitted to their distant force constants.", "Its third- and fourth-order constants were fitted to the forces in small, randomly shaken supercells, in r²SCAN and in PBEsol. HSE06 has no fit of its own. It takes r²SCAN's, with the third order multiplied by 0.99, the ratio of the two methods' cubic forces in one shaken supercell.", "The conductivity is the lattice's alone, with three-phonon, four-phonon and natural isotope scattering, and is a mean over directions unless one is named. Relaxation times were summed over a mesh of 10,935 wavevectors, except in the three lowest branches, which our own script summed over 6,000 distinct ones that crowd towards Γ. There the three- and four-phonon rates are interpolated, with the three-phonon ones near Γ calculated on meshes two and four times as fine. For longer waves than were calculated, both are taken to fall as the square of the frequency. What the full solution of the Boltzmann equation adds to the relaxation times' result was taken from a mesh of 2,025 wavevectors, and the tunnelling between branches was added."], "known_error": "This method missed our pass mark against measurements at 300 K. For 11 impurities that give few free carriers, r²SCAN's added thermal resistivity is typically off by a factor of 1.6, either way, where the mark was 1.5. The worst three are off by 2.5 to 3, and the conductivity itself typically by 22%. Of 21 pairs of their samples that differ clearly, 15 are in the right order. A twelfth impurity gave no result. It's much worse for dopants that give free carriers. For five in Si, 3C-SiC and GaN, the measured added resistivity is typically four times r²SCAN's, and can be far more, probably because the carriers' own scattering is left out. So these values aren't those of a crystal with that many free carriers. The change in the force constants is cut off beyond the nearest atoms, in every method alike. Against r²SCAN's own forces for a frozen sound wave, on ten dopants, that put the bonds' part of the scattering off by about 10% in the middle of the acoustic band, and by a typical factor of 1.5 (2.7 at worst) at the lowest frequencies tested, either way. Against published calculations of 12 defects, r²SCAN's added resistivity is within 40% for nine. For three shallow dopants it's about two to four times smaller than theirs, which we haven't explained."}, "results": {"r²SCAN": {"mean_conductivity_at_300_K_without_free_carriers_W_per_m_K": {"pure": 236, "1e17 per cm³": 236, "1e18 per cm³": 232, "1e19 per cm³": 204, "1e20 per cm³": 119, "1e21 per cm³": 45.0}, "defects_per_cm3_that_lower_it_by": {"a tenth": 6.5e+18, "half": 1e+20}, "with_1e20_defects_per_cm3": {"fall_at_300_K_percent": 50, "added_thermal_resistivity_at_300_K_m_K_per_kW": 4.2, "conductivity_at_300_K_with_part_of_the_scattering_W_per_m_K": {"the change of mass alone": 161, "the change of the bonds alone": 152}, "other_conductivities_W_per_m_K": {"across c, at 300 K": {"pure": 234, "with_defects": 117}, "along c, at 300 K": {"pure": 241, "with_defects": 124}, "at 200 K": {"pure": 388, "with_defects": 169}, "at 400 K": {"pure": 169, "with_defects": 94.2}, "at 600 K": {"pure": 106, "with_defects": 67.7}, "with boundaries that limit free paths to 20 nm, at 300 K": {"pure": 21.3, "with_defects": 16.1}, "with boundaries that limit free paths to 100 nm, at 300 K": {"pure": 61.5, "with_defects": 35.6}, "with boundaries that limit free paths to 1000 nm, at 300 K": {"pure": 147, "with_defects": 68.5}}, "below_which_half_of_the_heat_is_carried_by_relaxation_times_at_300_K": {"frequency_THz": {"pure": 3.5}, "free_path_nm": {"pure": 350}}, "mean_scattering_rates_of_phonons_at_300_K_per_ns": {"1 THz": {"by_the_defects": 0.073, "by_their_mass_alone": 0.04, "by_their_bonds_alone": 0.024, "in_the_pure_crystal": 1.3}, "1.5 THz": {"by_the_defects": 0.47, "by_their_mass_alone": 0.22, "by_their_bonds_alone": 0.14, "in_the_pure_crystal": 2.2}, "2 THz": {"by_the_defects": 2.2, "by_their_mass_alone": 0.76, "by_their_bonds_alone": 0.57, "in_the_pure_crystal": 3.9}, "3 THz": {"by_the_defects": 70, "by_their_mass_alone": 5.6, "by_their_bonds_alone": 6.7, "in_the_pure_crystal": 12}, "4 THz": {"by_the_defects": 77, "by_their_mass_alone": 29, "by_their_bonds_alone": 78, "in_the_pure_crystal": 30}, "6 THz": {"by_the_defects": 54, "by_their_mass_alone": 13, "by_their_bonds_alone": 49, "in_the_pure_crystal": 27}}}, "lowest_resonance": {"frequency_THz": 3.4}, "the_guest's_neighbours": [{"to": "3 Ga", "distance_Å": 2.31, "stretching_constant_eV_per_Å2": 9.2}, {"to": "1 Ga", "distance_Å": 2.34, "stretching_constant_eV_per_Å2": 8.3}], "N's_neighbours_in_the_pure_crystal": [{"to": "4 Ga", "distance_Å": 1.95, "stretching_constant_eV_per_Å2": 8.2}], "principal_stiffnesses_against_moving_that_atom_alone_eV_per_Å2": {"Se": [17.6, 17.6, 18.1], "N in the pure crystal": [19.4, 19.4, 19.5]}}, "HSE06": {"mean_conductivity_at_300_K_without_free_carriers_W_per_m_K": {"pure": 234, "1e17 per cm³": 234, "1e18 per cm³": 230, "1e19 per cm³": 202, "1e20 per cm³": 120, "1e21 per cm³": 46.4}, "defects_per_cm3_that_lower_it_by": {"a tenth": 6.7e+18, "half": 1.1e+20}, "with_1e20_defects_per_cm3": {"fall_at_300_K_percent": 49, "added_thermal_resistivity_at_300_K_m_K_per_kW": 4.1, "conductivity_at_300_K_with_part_of_the_scattering_W_per_m_K": {"the change of mass alone": 162, "the change of the bonds alone": 152}, "other_conductivities_W_per_m_K": {"across c, at 300 K": {"pure": 235, "with_defects": 119}, "along c, at 300 K": {"pure": 234, "with_defects": 122}, "at 200 K": {"pure": 390, "with_defects": 173}, "at 400 K": {"pure": 167, "with_defects": 94.2}, "at 600 K": {"pure": 104, "with_defects": 67.2}, "with boundaries that limit free paths to 20 nm, at 300 K": {"pure": 21.5, "with_defects": 16.2}, "with boundaries that limit free paths to 100 nm, at 300 K": {"pure": 60.9, "with_defects": 35.3}, "with boundaries that limit free paths to 1000 nm, at 300 K": {"pure": 144, "with_defects": 67.2}}, "below_which_half_of_the_heat_is_carried_by_relaxation_times_at_300_K": {"frequency_THz": {"pure": 3.4}, "free_path_nm": {"pure": 370}}, "mean_scattering_rates_of_phonons_at_300_K_per_ns": {"1 THz": {"by_the_defects": 0.071, "by_their_mass_alone": 0.038, "by_their_bonds_alone": 0.025, "in_the_pure_crystal": 1.2}, "1.5 THz": {"by_the_defects": 0.46, "by_their_mass_alone": 0.21, "by_their_bonds_alone": 0.15, "in_the_pure_crystal": 2.1}, "2 THz": {"by_the_defects": 2.1, "by_their_mass_alone": 0.72, "by_their_bonds_alone": 0.58, "in_the_pure_crystal": 3.9}, "3 THz": {"by_the_defects": 65, "by_their_mass_alone": 5.1, "by_their_bonds_alone": 6.6, "in_the_pure_crystal": 12}, "4 THz": {"by_the_defects": 82, "by_their_mass_alone": 26, "by_their_bonds_alone": 80, "in_the_pure_crystal": 30}, "6 THz": {"by_the_defects": 56, "by_their_mass_alone": 14, "by_their_bonds_alone": 51, "in_the_pure_crystal": 29}}}, "lowest_resonance": {"frequency_THz": 3.4}, "the_guest's_neighbours": [{"to": "3 Ga", "distance_Å": 2.29, "stretching_constant_eV_per_Å2": 10.1}, {"to": "1 Ga", "distance_Å": 2.33, "stretching_constant_eV_per_Å2": 8.4}], "N's_neighbours_in_the_pure_crystal": [{"to": "3 Ga", "distance_Å": 1.94, "stretching_constant_eV_per_Å2": 8.1}, {"to": "1 Ga", "distance_Å": 1.95, "stretching_constant_eV_per_Å2": 7.6}], "principal_stiffnesses_against_moving_that_atom_alone_eV_per_Å2": {"Se": [17.7, 17.7, 18.0], "N in the pure crystal": [19.4, 19.7, 19.7]}}, "PBEsol": {"mean_conductivity_at_300_K_without_free_carriers_W_per_m_K": {"pure": 221, "1e17 per cm³": 220, "1e18 per cm³": 217, "1e19 per cm³": 190, "1e20 per cm³": 112, "1e21 per cm³": 42.6}, "defects_per_cm3_that_lower_it_by": {"a tenth": 6.5e+18, "half": 1e+20}, "with_1e20_defects_per_cm3": {"fall_at_300_K_percent": 49, "added_thermal_resistivity_at_300_K_m_K_per_kW": 4.4, "conductivity_at_300_K_with_part_of_the_scattering_W_per_m_K": {"the change of mass alone": 153, "the change of the bonds alone": 141}, "other_conductivities_W_per_m_K": {"across c, at 300 K": {"pure": 220, "with_defects": 110}, "along c, at 300 K": {"pure": 223, "with_defects": 116}, "at 200 K": {"pure": 367, "with_defects": 160}, "at 400 K": {"pure": 157, "with_defects": 88.5}, "at 600 K": {"pure": 97.0, "with_defects": 62.9}, "with boundaries that limit free paths to 20 nm, at 300 K": {"pure": 20.6, "with_defects": 15.7}, "with boundaries that limit free paths to 100 nm, at 300 K": {"pure": 58.6, "with_defects": 34.2}, "with boundaries that limit free paths to 1000 nm, at 300 K": {"pure": 138, "with_defects": 64.9}}, "below_which_half_of_the_heat_is_carried_by_relaxation_times_at_300_K": {"frequency_THz": {"pure": 3.4}, "free_path_nm": {"pure": 350}}, "mean_scattering_rates_of_phonons_at_300_K_per_ns": {"1 THz": {"by_the_defects": 0.086, "by_their_mass_alone": 0.044, "by_their_bonds_alone": 0.031, "in_the_pure_crystal": 1.3}, "1.5 THz": {"by_the_defects": 0.59, "by_their_mass_alone": 0.24, "by_their_bonds_alone": 0.18, "in_the_pure_crystal": 2.4}, "2 THz": {"by_the_defects": 3.1, "by_their_mass_alone": 0.84, "by_their_bonds_alone": 0.76, "in_the_pure_crystal": 4.1}, "3 THz": {"by_the_defects": 130, "by_their_mass_alone": 6.4, "by_their_bonds_alone": 12, "in_the_pure_crystal": 13}, "4 THz": {"by_the_defects": 63, "by_their_mass_alone": 31, "by_their_bonds_alone": 79, "in_the_pure_crystal": 33}, "6 THz": {"by_the_defects": 53, "by_their_mass_alone": 12, "by_their_bonds_alone": 47, "in_the_pure_crystal": 29}}}, "lowest_resonance": {"frequency_THz": 3.2}, "the_guest's_neighbours": [{"to": "3 Ga", "distance_Å": 2.3, "stretching_constant_eV_per_Å2": 9.8}, {"to": "1 Ga", "distance_Å": 2.33, "stretching_constant_eV_per_Å2": 8.3}], "N's_neighbours_in_the_pure_crystal": [{"to": "4 Ga", "distance_Å": 1.95, "stretching_constant_eV_per_Å2": 7.9}], "principal_stiffnesses_against_moving_that_atom_alone_eV_per_Å2": {"Se": [16.6, 16.6, 17.1], "N in the pure crystal": [18.3, 18.5, 18.5]}}}, "agreement": "At 300 K, 1e20 of these defects per cm³ lower the mean conductivity by 50% in r²SCAN, 49% in HSE06 and 49% in PBEsol. So the methods agree closely on the added resistivity, whose largest value is 1.08 times the smallest. Beside that of the N that it replaces, the guest's mean stiffness is 9% lower in r²SCAN, 9% lower in HSE06 and 9% lower in PBEsol. In every method the changes of mass and of the bonds scatter about equally. The lowest resonance is at 3.4 THz in r²SCAN, 3.4 THz in HSE06 and 3.2 THz in PBEsol.", "structure": {"host": {"cell_in_Å": {"r²SCAN": {"a": 3.189, "c": 5.193}, "HSE06": {"a": 3.184, "c": 5.18}, "PBEsol": {"a": 3.181, "c": 5.182}}, "sites_in_r²SCAN": [["Ga", "2b", 0.3333, 0.6667, 0.0], ["N", "2b", 0.3333, 0.6667, 0.3768]], "starting_structure": "a calculated one from the Materials Project"}, "the_guest's_place_in_r²SCAN_as_fractions_of_the_cell": [0.333, 0.667, 0.368], "nearby_atoms_in_r²SCAN_in_Å_from_the_guest_with_x_along_a_and_y_in_the_plane_of_a_and_b": [["Se", 0.0, 0.0, 0.0], ["Ga", 1.88, -1.09, 0.81], ["Ga", 0.0, 2.17, 0.81], ["Ga", -1.88, -1.09, 0.81], ["Ga", 0.0, 0.0, -2.34], ["N", 1.64, -0.94, -2.63], ["N", 0.0, 1.89, -2.63], ["N", -1.64, -0.94, -2.63], ["N", -1.63, 2.82, 0.04], ["N", 1.63, -2.82, 0.04], ["N", 3.25, 0.0, 0.04], ["N", 1.62, 2.82, 0.04], ["N", -3.25, 0.0, 0.04], ["N", -1.63, -2.82, 0.04], ["Ga", 0.0, 0.0, 3.27], ["N", 1.63, -0.94, 2.7], ["N", 0.0, 1.88, 2.7], ["N", -1.63, -0.94, 2.7]]}, "notes": {"on all the methods": ["These values are for this defect alone, spread at random, with no clusters or precipitates. The higher concentrations may be far more than the crystal can dissolve.", "A charged defect comes with free carriers or with other defects that balance its charge, and their own scattering is left out, as is any heat that carriers conduct. For a shallow dopant, the free carriers can scatter more than the dopant does.", "The charge's pull on the ions is included only within the supercell. In 16 tests in r²SCAN, carrying it on to 11 Å by Coulomb's law typically raised the added resistivity by about 10% (from −4 to +21%), so it's probably a little low here, unless other charges screen that pull. The rates at the lowest frequencies typically rose by half, and at most nearly threefold, while some others fell. In 56 more tests it moved the lowest resonance by over 10% in about a tenth, and at most by a factor of two.", "Spin–orbit coupling is left out.", "In r²SCAN, the added resistivity at 1e20 per cm³ changes by 1.6% without the finest mesh of wavevectors, by relaxation times, and by 1.7% if the second neighbours' own force constants come from the strain alone.", "The pure crystal's own force constants and scattering rates were calculated once beforehand, in 599 core-hours, which the runs below leave out.", "VASP prints its BRMIX warning once in a charged cell's first, rough run, since that starts from neutral atoms' density. That one is harmless."]}, "run_times": ["r²SCAN relaxation in VASP, 2 runs (72 to 192 atoms): 1,228 to 2,550 s each on 32 vCPUs (AMD EPYC, Intel Xeon).", "r²SCAN relaxation in VASP (72 atoms): 134 s on 16 vCPUs (Intel Xeon).", "r²SCAN force constants in VASP, 2 runs (72 atoms): 1,441 to 2,144 s each on 16 vCPUs (AMD EPYC, Intel Xeon).", "the change in the force constants, and the supercell's stability, 4 runs: 1 to 2 s each on 4 vCPUs (AMD EPYC, Intel Xeon).", "r²SCAN force constants in VASP, 6 runs (192 atoms): 3,191 to 5,200 s each on 32 vCPUs (AMD EPYC, Intel Xeon).", "the T-matrix, and the Boltzmann equation in phono3py, 3 runs: 181 to 190 s each on 16 vCPUs (Intel Xeon).", "the scattering's phase shifts, for any resonances, 3 runs: 68 to 78 s each on 16 vCPUs (AMD EPYC, Intel Xeon).", "HSE06 relaxation in VASP (72 atoms): 664 s on 32 vCPUs (AMD EPYC).", "HSE06 force constants in VASP, 4 runs (72 atoms): 1,069 to 1,884 s each on 32 vCPUs (AMD EPYC, Intel Xeon).", "PBEsol relaxation in VASP (72 atoms): 182 s on 16 vCPUs (AMD EPYC).", "PBEsol force constants in VASP (72 atoms): 1,074 s on 16 vCPUs (AMD EPYC)."]}